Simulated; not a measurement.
{"formula": "CaLaFeMoO6", "space_group": "Pc", "property": "electric field gradients and quadrupole couplings", "method": {"name": "r²SCAN+U (U = 2.5 eV on Fe and 2.7 eV on Mo)", "program": "dft", "known_error": "In our tests on 74 crystals, none a known magnet or with a U, 83 quadrupole couplings lay typically 10% from the measured ones, but small ones can be far off, and in four salts with nearly degenerate d orbitals Fe's Mössbauer splittings were mostly 1.6 to 3 times too large."}, "notes": ["The gradients are for atoms at rest. Vzz is the tensor's principal value of largest size. A coupling is the size of eQVzz/h, for the isotope's tabulated quadrupole moment Q (Stone, IAEA, INDC(NDS)-0833, 2021). A site's number counts its element's sites in the structure's order.", "The gradients are those of the magnetic state, whose order, uneven filling of the orbitals or slight distortion can give a site a gradient or an asymmetry that the structure's symmetry forbids. Where it makes a site's atoms differ, the largest is given. An NQR line leaves out the hyperfine field of that order, which would split it.", "The remaining notes are on the crystal's structure and ground state.", "The gap in r²SCAN+U may be too narrow, but a U on Mo or W can also open a gap in a crystal that is really a metal.", "r²SCAN+U can choose the wrong magnetic order, or give one to a crystal that really has none."], "caution": "Some of these results are doubtful; see the notes after them.", "values": {"sites": {"Ca": {"Vzz_1e21_V_per_m2": -2.03, "asymmetry": 0.31, "isotope": "43Ca", "quadrupole_coupling_size_MHz": 2.01, "highest_NQR_line_MHz": 0.426}, "La": {"Vzz_1e21_V_per_m2": -10.2, "asymmetry": 0.66, "Vzz_axis": "at 40° to its shortest bond (to O)", "isotope": "139La", "quadrupole_coupling_size_MHz": 51.0, "highest_NQR_line_MHz": 10.4}, "Fe": {"Vzz_1e21_V_per_m2": -2.75, "asymmetry": 0.67}, "Mo": {"Vzz_1e21_V_per_m2": -9.68, "asymmetry": 0.11, "isotope": "95Mo", "quadrupole_coupling_size_MHz": 5.15, "highest_NQR_line_MHz": 1.54}, "O1": {"Vzz_1e21_V_per_m2": 4.44, "asymmetry": 0.19, "isotope": "17O", "quadrupole_coupling_size_MHz": 2.75, "highest_NQR_line_MHz": 0.819}, "O2": {"Vzz_1e21_V_per_m2": 4.19, "asymmetry": 0.58, "isotope": "17O", "quadrupole_coupling_size_MHz": 2.59, "highest_NQR_line_MHz": 0.734}, "O3": {"Vzz_1e21_V_per_m2": 3.55, "asymmetry": 0.77, "isotope": "17O", "quadrupole_coupling_size_MHz": 2.2, "highest_NQR_line_MHz": 0.604}, "O4": {"Vzz_1e21_V_per_m2": 3.07, "asymmetry": 0.95, "isotope": "17O", "quadrupole_coupling_size_MHz": 1.9, "highest_NQR_line_MHz": 0.507}, "O5": {"Vzz_1e21_V_per_m2": 3.41, "asymmetry": 0.32, "isotope": "17O", "quadrupole_coupling_size_MHz": 2.11, "highest_NQR_line_MHz": 0.621}, "O6": {"Vzz_1e21_V_per_m2": 3.41, "asymmetry": 0.95, "isotope": "17O", "quadrupole_coupling_size_MHz": 2.11, "highest_NQR_line_MHz": 0.563}}}, "structure": {"cell": {"a": 5.534, "b": 5.641, "c": 9.513, "beta": 124.9}, "sites": [["Ca", "2a", 0, 0.2004, 0], ["La", "2a", 0.4712, 0.2892, 0.4962], ["Fe", "2a", 0.2345, 0.2504, 0.7492], ["Mo", "2a", 0.7338, 0.2493, 0.2478], ["O", "2a", 0.0776, 0.0343, 0.2958], ["O", "2a", 0.3837, 0.4596, 0.1993], ["O", "2a", 0.4875, 0.0373, 0.7067], ["O", "2a", 0.578, 0.2699, 1.0005], ["O", "2a", 0.9038, 0.2242, 0.498], ["O", "2a", 0.9796, 0.4588, 0.7949]], "relaxed_in": "r²SCAN+U (U = 2.5 eV on Fe and 2.7 eV on Mo)", "starting_structure": "a calculated one from the Materials Project"}, "ground_state": {"method": "r²SCAN+U", "program": "dft", "energy_above_hull_meV_per_atom": 17, "magnetic_order": "ferrimagnetic"}, "notes_on_the_results": {"notes": ["Where the asymmetry is near 1, Vzz's sign and axis say little.", "The remaining notes are on the crystal's structure and ground state.", "The electrons with a U may settle in several states, and this is the lowest that a search found in this cell."]}, "run_times": {"this_property": ["r²SCAN+U single point with electric field gradients (20 atoms, 150 k-points, spin-polarised): 67 s on 16 vCPUs (AMD EPYC)."]}}